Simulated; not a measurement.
{"formula": "SbSI", "space_group": "Pnma", "property": "second-order optical susceptibility", "method": {"name": "the symmetry of the structure as r²SCAN+rVV10 relaxed it, within 0.03 Å", "program": "dft", "known_error": "It is exact for that structure, but the relaxation can lose a weak distortion, and can't find one that the starting structure's symmetry forbids."}, "notes": ["The values leave out spin–orbit coupling.", "The remaining notes are on the crystal's structure and ground state.", "The gap in r²SCAN+rVV10 is typically 20 to 30% too narrow, by our tests.", "With spin–orbit coupling a gap in r²SCAN+rVV10 is usually too narrow, so it needn't be nearer the real one than the gap without."], "caution": "The crystal's structure or ground state is in some doubt; see the notes after the results.", "values": {"powder_d_pm_per_V": 0.0, "largest_d_with_pump_and_harmonic_polarised_alike_pm_per_V": 0.0}, "structure": {"cell": {"a": 8.635, "b": 4.087, "c": 10.226}, "sites": [["Sb", "4c", 0.1172, 0.25, 0.1241], ["S", "4c", 0.3458, 0.25, 0.455], ["I", "4c", 0.0094, 0.25, 0.673]], "relaxed_in": "r²SCAN+rVV10", "starting_structure": "a calculated one from the Materials Project"}, "ground_state": {"method": "r²SCAN+rVV10", "program": "dft", "energy_above_hull_meV_per_atom": 0, "magnetic_order": "none"}, "notes_on_the_results": {"notes": ["It is zero, since the crystal has an inversion centre.", "The remaining notes are on the crystal's structure and ground state.", "The crystal's relaxation began in space group Pna2_1 with 12 atoms in the primitive cell, and ended within 0.03 Å of the higher symmetry of space group Pnma.", "Only estimates put some other structures of this formula higher, so one may still be lower. They rest on stored DFT results in the DFT code's r²SCAN, shifted by a fit to the scale of the DFT code's r²SCAN+rVV10. Only the shift depends on structures that a learned potential relaxed."]}}